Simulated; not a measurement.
{"formula": "C14H14O6", "space_group": "P-1", "property": "orbital make-up of the electronic states", "method": {"name": "r²SCAN+rVV10, with Löwdin's projections of the states", "program": "our DFT code", "known_error": "In our tests on 61 crystals, our DFT code and VASP agreed within 0.05 eV on a centre and 1 point on a share nine times in ten, but another choice of orbitals often changes a share by 10 to 60% of itself, and typically moves a centre by 0.1 eV, or by 0.3 for an early metal's d and 0.7 for a metal's p."}, "notes": ["Our DFT code projects the states on free atoms' orbitals, made orthogonal by Löwdin's method, and our own script averages over energy, so counts and shares are approximate.", "A shell's centre is the mean energy of the middle 80% of its filled states, over all its element's atoms, and its marks are the means around their 10% and 90% points. Its count includes its share of the bonds, so a formally empty shell has one too.", "What a shell has below the lowest energy that is counted, as in the 2s bands of N, O and F, is left out, so its count can be short.", "Energies are from the valence-band top, and states are counted down to −12 eV. A shell may have gaps between its marks, so its centre is a mean and needn't be a level. Weight in a distant band can pull a mark far out, and the centre too.", "The shares of the highest filled and the lowest empty state are means over any states that are degenerate with them. Those within 0.3 eV can differ, since a flatter band nearby can outweigh that state.", "The rest of the states lies in shells that aren't named, such as most elements' outer s, or in no orbital, as between the atoms."], "caution": "The crystal's structure or ground state is in some doubt; see the notes after the results.", "structure": {"cell": {"a": 5.803, "b": 9.004, "c": 11.874, "alpha": 98.86, "beta": 97.14, "gamma": 94.97}, "sites": [["C", "2i", 0.0076, 0.2785, 0.4234], ["C", "2i", 0.0577, 0.317, 0.0587], ["C", "2i", 0.0745, 0.8837, 0.1057], ["C", "2i", 0.106, 0.8052, -0.0027], ["C", "2i", 0.1287, 0.1569, 0.847], ["C", "2i", 0.151, 0.5185, 0.2163], ["C", "2i", 0.2415, 0.01, 0.158], ["C", "2i", 0.2381, 0.9952, 0.3678], ["C", "2i", 0.2529, 0.3562, 0.009], ["C", "2i", 0.2457, 0.2443, 0.4733], ["C", "2i", 0.2892, 0.2739, 0.9037], ["C", "2i", 0.2923, 0.0723, 0.2717], ["C", "2i", 0.3202, 0.3188, 0.5961], ["C", "2i", 0.4306, 0.2209, 0.3025], ["H", "2i", 0.0388, 0.7733, 0.6666], ["H", "2i", 0.007, 0.4003, 0.4283], ["H", "2i", 0.0779, 0.5586, 0.2938], ["H", "2i", 0.1212, 0.7628, 0.5261], ["H", "2i", 0.1457, 0.6049, 0.161], ["H", "2i", 0.1611, 0.0914, 0.7673], ["H", "2i", 0.1899, 0.2835, 0.648], ["H", "2i", 0.307, 0.782, 0.8776], ["H", "2i", 0.3302, 0.4938, 0.2386], ["H", "2i", 0.3321, 0.0662, 0.0988], ["H", "2i", 0.3341, 0.4414, 0.6019], ["H", "2i", 0.3813, 0.4472, 0.0538], ["H", "2i", 0.4475, 0.3012, 0.8678], ["H", "2i", 0.4888, 0.2845, 0.6273], ["O", "2i", 0.006, 0.3844, 0.1611], ["O", "2i", 0.2059, 0.8594, 0.3624], ["O", "2i", 0.2498, 0.0845, 0.4712], ["O", "2i", 0.294, 0.8464, 0.9509], ["O", "2i", 0.4229, 0.2969, 0.4084], ["O", "2i", 0.448, 0.7199, 0.7585]], "relaxed_in": "r²SCAN+rVV10", "starting_structure": "a measured one from the Crystallography Open Database"}, "values": {"filled_shells": {"C 2p": {"electrons_per_atom": 2.6, "centre_eV": -5.6, "lower_mark_eV": -9.7, "upper_mark_eV": -2.0}, "H 1s": {"electrons_per_atom": 0.6, "centre_eV": -5.67, "lower_mark_eV": -9.6, "upper_mark_eV": -3.5}, "O 2p": {"electrons_per_atom": 4.4, "centre_eV": -4.84, "lower_mark_eV": -9.5, "upper_mark_eV": -1.9}}, "shares_within_0.3_eV_of_the_valence_band_top_percent": {"C 2p": 63, "O 2p": 33, "H 1s": 2, "the rest": 2}, "shares_within_0.3_eV_of_the_conduction_band_bottom_percent": {"C 2p": 80, "O 2p": 16, "the rest": 3}, "shares_of_the_highest_filled_state_percent": {"C 2p": 63, "O 2p": 34, "H 1s": 1, "the rest": 2}, "shares_of_the_lowest_empty_state_percent": {"C 2p": 80, "O 2p": 16, "the rest": 3}}, "ground_state": {"method": "r²SCAN+rVV10", "program": "our DFT code", "energy_above_hull_meV_per_atom": 226, "magnetic_order": "none"}, "notes_on_the_results": {"notes": ["The remaining notes are on the crystal's structure and ground state.", "Its volume ends 5% smaller than in the measured structure from which it began. The calculation leaves out thermal and zero-point expansion.", "In our tests on crystals of molecules, so narrow a gap in r²SCAN+rVV10 was typically 25 to 40% narrower than HSE06's, which may itself be too narrow."]}, "run_times": {"this_property": ["Our DFT code, r²SCAN+rVV10 single point with density of states (68 atoms, 45 k-points, 350-point k-mesh for the density of states): 2.1 min on 16 vCPUs (AMD EPYC)."]}}